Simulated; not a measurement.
{"formula": "Tl4CdI6", "space_group": "P4/mnc", "property": "relaxed structure and ground state", "method": {"name": "PBE0", "program": "dft", "in_general": "The crystal is relaxed with density functional theory in a plane-wave PAW code, using PBE0, a hybrid functional with a quarter of exact exchange, with spin. DFT starts from a learned potential's guess (PET-MAD or PET-OMat) where that lies near the starting structure, and from the starting structure too where the guess goes far. A few collinear magnetic orders are tried wherever a moment survives, and the relaxation keeps the starting symmetry unless such an order lowers it. All this is at 0 K, for perfectly ordered crystals, without zero-point energy, spin–orbit coupling, a Hubbard U or long-range dispersion forces. Here r²SCAN relaxes each crystal first and searches its magnetic orders. PBE0 then relaxes it again on a coarser k-mesh, and its energy is corrected to the usual mesh by the change that r²SCAN shows between the two. In HSE06, where we tested it, that leaves an error of about 2 meV per atom in an insulator, and up to 20 in a metal. Where both functionals give a crystal no moments and a gap of over 0.15 eV, and r²SCAN shows that the coarser mesh displaces its structure, that is corrected in the same way.", "caveats": ["PBE0 is meant for wide gaps. In our tests, those that it put under 5 eV were 0.5 eV too wide on average, though ZnO's and AgCl's were a little too narrow.", "Spin–orbit coupling, which is left out, may narrow this gap. In our tests on 202 insulators with thallium, pooled over methods from PBE and r²SCAN to hybrids and G₀W₀, it took 0.15 eV off the gap in the median, and up to 1.0."]}, "structure": {"cell": {"a": 9.415, "c": 9.898}, "sites": [["Tl", "8g", 0.1578, 0.6578, 0.25], ["Cd", "2a", 0, 0, 0], ["I", "4e", 0, 0, 0.2895], ["I", "8h", 0.1299, 0.3057, 0]], "relaxed_in": "PBE0", "starting_structure": "a measured one from the Crystallography Open Database", "before_relaxation": {"space_group": "P4/mnc", "cell": {"a": 9.229, "c": 9.605}, "sites": [["Tl", "8g", 0.1466, 0.6466, 0.25], ["Cd", "2a", 0, 0, 0], ["I", "4e", 0, 0, 0.289], ["I", "8h", 0.1411, 0.3157, 0]]}}, "values": {"volume_Å3_per_atom": 39.89, "density_g_per_cm3": 6.4, "formation_energy_eV_per_atom": -0.748, "band_gap_eV": 3.52, "least_direct_gap_eV": 3.52, "magnetic_order": "none"}, "measured": ["Measured at an unlisted temperature: a = 9.229 Å and c = 9.605 Å (Wang et al., Crystal Growth & Design, 2014; COD 4510234). The relaxed volume is 7.2% larger. In the measured cell, the relaxed fractional coordinates put every atom within 0.15 Å of its measured place."], "notes_on_the_results": {"notes": ["Relaxed Tl₄CdI₆: space group P4/mnc, 22 atoms in the primitive cell, 39.89 Å³ per atom, 6.40 g/cm³", "Neighbours: Tl has 8 I (6 at 3.47 to 3.69 and 2 at 4.15 Å). Cd has 6 I (2 at 2.87 and 4 at 3.13 Å) [CdI₆ octahedron]. I1 has 1 Cd at 2.87 Å and 4 Tl at 3.57 Å. I2 has 1 Cd at 3.13 Å and 6 Tl (2 at 3.47, 2 at 3.69 and 2 at 4.15 Å).", "Formation energy: −0.748 eV per atom, from hcp Tl (space group P6_3/mmc), hcp Cd (space group P6_3/mmc) and solid I₂ (space group Cmce).", "Magnetism: no moments.", "r²SCAN had relaxed the crystal to 38.57 Å³ per atom.", "Band gap (PBE0): 3.52 eV, direct, at Γ. Spin–orbit coupling, which is left out, may narrow this gap. In our tests on 202 insulators with thallium, pooled over methods from PBE and r²SCAN to hybrids and G₀W₀, it took 0.15 eV off the gap in the median, and up to 1.0. On this structure r²SCAN's gap is 2.61 eV, and direct. PBE0 is meant for wide gaps. In our tests, those that it put under 5 eV were 0.5 eV too wide on average, though ZnO's and AgCl's were a little too narrow."]}, "run_times": {"this_calculation": ["r²SCAN single point, 3 runs (22 atoms): from 11 s (8 k-points) to 75 s (3×3×3 k-mesh, spin-polarised) on 4 vCPUs, summing to 1.9 min.", "r²SCAN relaxation, 2 runs (22 atoms): 13 s (3×3×3 k-mesh, 6 steps) and 18 s (54 k-points, 2 steps) on 16 vCPUs (AMD EPYC).", "PBE0 relaxation (22 atoms, 8 k-points, 7 steps): 94 s on 32 vCPUs (AMD EPYC).", "r²SCAN single point with band energies (22 atoms, 3×3×3 k-mesh, bands at 52 k-points): 21 s on 16 vCPUs (AMD EPYC).", "r²SCAN single point with band energies (22 atoms, 3×3×3 k-mesh, bands at 5 k-points): 17 s on 4 vCPUs (AMD EPYC).", "PBE0 single point (22 atoms, 3×3×3 k-mesh): 38 s on 32 vCPUs (AMD EPYC).", "Together these used 93 vCPU-minutes."]}}